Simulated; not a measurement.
{"series": "Responses to fields and strains: ZnO with 4 X on cation sites, in a cell of 48 formula units, as a film at +3% strain", "what_changes": "the element X", "about": "These values are gathered from the members' own records, and the series may have further members that aren't given here. A pair of members is compared in the methods that have both. The methods disagree on it if two put it in opposite orders, each by more than any stated margin, and it's otherwise too close to tell if one is within that margin. Signs are counted likewise. A percentage is null where the mean size is within the margin. Agreement between methods doesn't show that they're right.", "quantities": [{"quantity": "the wurtzite phase's static permittivity along c", "methods_and_checks": ["DFT, for one domain at 0 K, from structures that the learned potential PET-MAD proposed. Each functional has its own relaxations. Against measurements, the static permittivity of stress-free cells in r²SCAN+rVV10 had errors of +12 to +18% (2 values) in ZnO and its alloys."], "members": [{"member": "Be", "r²SCAN+rVV10": 10.33, "r²SCAN": 10.41, "PBEsol": 11.35, "LDA": 10.64}, {"member": "Ca", "r²SCAN+rVV10": 10.84, "r²SCAN": 10.92, "PBEsol": 11.92, "LDA": 11.22}, {"member": "Cd", "note": "Its own record lists a doubt. In PBEsol the wurtzite phase's gap is under 0.6 eV, where a functional's error in the gap can weigh heavily on the responses.", "r²SCAN+rVV10": 10.85, "r²SCAN": 10.9, "PBEsol": 12.22, "LDA": 11.43}], "agreement": {"margin": 0.05, "all methods": {"on_each_member's_sign": {"agree": 3, "disagree": 0}, "on_each_pair's_order": {"agree": 2, "disagree": 0, "too_close_to_tell": 1}}, "r²SCAN against r²SCAN+rVV10": {"on_each_member's_sign": {"agree": 3, "disagree": 0}, "on_each_pair's_order": {"agree": 2, "disagree": 0, "too_close_to_tell": 1}, "mean_difference": 0.07, "mean_absolute_difference_as_percent_of_the_mean_size": 0.7, "mean_absolute_difference_in_changes_between_members_as_percent_of_their_mean_size": 5.8}, "PBEsol against r²SCAN+rVV10": {"on_each_member's_sign": {"agree": 3, "disagree": 0}, "on_each_pair's_order": {"agree": 2, "disagree": 0, "too_close_to_tell": 1}, "mean_difference": 1.16, "mean_absolute_difference_as_percent_of_the_mean_size": 10.8, "mean_absolute_difference_in_changes_between_members_as_percent_of_their_mean_size": 67.3}, "LDA against r²SCAN+rVV10": {"on_each_member's_sign": {"agree": 3, "disagree": 0}, "on_each_pair's_order": {"agree": 2, "disagree": 0, "too_close_to_tell": 1}, "mean_difference": 0.423, "mean_absolute_difference_as_percent_of_the_mean_size": 4.0, "mean_absolute_difference_in_changes_between_members_as_percent_of_their_mean_size": 51.9}}}, {"quantity": "the wurtzite phase's e33, in C/m²", "methods_and_checks": ["DFT, for one domain at 0 K, from structures that the learned potential PET-MAD proposed. Each functional has its own relaxations. Against measurements, the constants e of stress-free cells in r²SCAN+rVV10 had errors of +9 to +43% (3 values) in ZnO and its alloys."], "members": [{"member": "Be", "r²SCAN+rVV10": 1.81, "r²SCAN": 1.73, "PBEsol": 1.69, "LDA": 1.76}, {"member": "Ca", "r²SCAN+rVV10": 2.0, "r²SCAN": 1.93, "PBEsol": 1.91, "LDA": 2.0}, {"member": "Cd", "note": "Its own record lists a doubt. In PBEsol the wurtzite phase's gap is under 0.6 eV, where a functional's error in the gap can weigh heavily on the responses.", "r²SCAN+rVV10": 1.9, "r²SCAN": 1.82, "PBEsol": 1.77, "LDA": 1.85}], "agreement": {"margin": 0.015, "all methods": {"on_each_member's_sign": {"agree": 3, "disagree": 0}, "on_each_pair's_order": {"agree": 3, "disagree": 0}}, "r²SCAN against r²SCAN+rVV10": {"on_each_member's_sign": {"agree": 3, "disagree": 0}, "on_each_pair's_order": {"agree": 3, "disagree": 0}, "mean_difference": -0.0767, "mean_absolute_difference_as_percent_of_the_mean_size": 4.0, "mean_absolute_difference_in_changes_between_members_as_percent_of_their_mean_size": 5.3}, "PBEsol against r²SCAN+rVV10": {"on_each_member's_sign": {"agree": 3, "disagree": 0}, "on_each_pair's_order": {"agree": 3, "disagree": 0}, "mean_difference": -0.113, "mean_absolute_difference_as_percent_of_the_mean_size": 6.0, "mean_absolute_difference_in_changes_between_members_as_percent_of_their_mean_size": 21.1}, "LDA against r²SCAN+rVV10": {"on_each_member's_sign": {"agree": 3, "disagree": 0}, "on_each_pair's_order": {"agree": 3, "disagree": 0}, "mean_difference": -0.0333, "mean_absolute_difference_as_percent_of_the_mean_size": 1.8, "mean_absolute_difference_in_changes_between_members_as_percent_of_their_mean_size": 26.3}}}, {"quantity": "the wurtzite phase's d33 with its plane clamped, in pm/V", "methods_and_checks": ["DFT, for one domain at 0 K, from structures that the learned potential PET-MAD proposed. Each functional has its own relaxations. Against measurements, the constants d of stress-free cells in r²SCAN+rVV10 had errors of +71 to +122% (2 values) in ZnO and its alloys."], "members": [{"member": "Be", "r²SCAN+rVV10": 10.4, "r²SCAN": 9.91, "PBEsol": 9.8, "LDA": 9.3}, {"member": "Ca", "r²SCAN+rVV10": 14.36, "r²SCAN": 13.85, "PBEsol": 14.07, "LDA": 13.38}, {"member": "Cd", "note": "Its own record lists a doubt. In PBEsol the wurtzite phase's gap is under 0.6 eV, where a functional's error in the gap can weigh heavily on the responses.", "r²SCAN+rVV10": 12.86, "r²SCAN": 12.2, "PBEsol": 11.91, "LDA": 11.34}], "agreement": {"margin": 0.05, "all methods": {"on_each_member's_sign": {"agree": 3, "disagree": 0}, "on_each_pair's_order": {"agree": 3, "disagree": 0}}, "r²SCAN against r²SCAN+rVV10": {"on_each_member's_sign": {"agree": 3, "disagree": 0}, "on_each_pair's_order": {"agree": 3, "disagree": 0}, "mean_difference": -0.553, "mean_absolute_difference_as_percent_of_the_mean_size": 4.4, "mean_absolute_difference_in_changes_between_members_as_percent_of_their_mean_size": 4.3}, "PBEsol against r²SCAN+rVV10": {"on_each_member's_sign": {"agree": 3, "disagree": 0}, "on_each_pair's_order": {"agree": 3, "disagree": 0}, "mean_difference": -0.613, "mean_absolute_difference_as_percent_of_the_mean_size": 4.9, "mean_absolute_difference_in_changes_between_members_as_percent_of_their_mean_size": 16.7}, "LDA against r²SCAN+rVV10": {"on_each_member's_sign": {"agree": 3, "disagree": 0}, "on_each_pair's_order": {"agree": 3, "disagree": 0}, "mean_difference": -1.2, "mean_absolute_difference_as_percent_of_the_mean_size": 9.6, "mean_absolute_difference_in_changes_between_members_as_percent_of_their_mean_size": 13.6}}}, {"quantity": "the wurtzite phase's thickness coupling kt², in %", "methods_and_checks": ["DFT, for one domain at 0 K, from structures that the learned potential PET-MAD proposed. Each functional has its own relaxations. This quantity wasn't checked against measurements in ZnO."], "members": [{"member": "Be", "r²SCAN+rVV10": 17.0, "r²SCAN": 15.7, "PBEsol": 14.1, "LDA": 14.8}, {"member": "Ca", "r²SCAN+rVV10": 23.0, "r²SCAN": 21.6, "PBEsol": 20.3, "LDA": 21.2}, {"member": "Cd", "note": "Its own record lists a doubt. In PBEsol the wurtzite phase's gap is under 0.6 eV, where a functional's error in the gap can weigh heavily on the responses.", "r²SCAN+rVV10": 20.3, "r²SCAN": 18.7, "PBEsol": 16.3, "LDA": 17.2}], "agreement": {"margin": 0.15, "all methods": {"on_each_member's_sign": {"agree": 3, "disagree": 0}, "on_each_pair's_order": {"agree": 3, "disagree": 0}}, "r²SCAN against r²SCAN+rVV10": {"on_each_member's_sign": {"agree": 3, "disagree": 0}, "on_each_pair's_order": {"agree": 3, "disagree": 0}, "mean_difference": -1.43, "mean_absolute_difference_as_percent_of_the_mean_size": 7.1, "mean_absolute_difference_in_changes_between_members_as_percent_of_their_mean_size": 5.0}, "PBEsol against r²SCAN+rVV10": {"on_each_member's_sign": {"agree": 3, "disagree": 0}, "on_each_pair's_order": {"agree": 3, "disagree": 0}, "mean_difference": -3.2, "mean_absolute_difference_as_percent_of_the_mean_size": 15.9, "mean_absolute_difference_in_changes_between_members_as_percent_of_their_mean_size": 21.7}, "LDA against r²SCAN+rVV10": {"on_each_member's_sign": {"agree": 3, "disagree": 0}, "on_each_pair's_order": {"agree": 3, "disagree": 0}, "mean_difference": -2.37, "mean_absolute_difference_as_percent_of_the_mean_size": 11.8, "mean_absolute_difference_in_changes_between_members_as_percent_of_their_mean_size": 21.7}}}, {"quantity": "the wurtzite phase's C33, in GPa", "methods_and_checks": ["DFT, for one domain at 0 K, from structures that the learned potential PET-MAD proposed. Each functional has its own relaxations. Against measurements, the stiffness of stress-free cells in r²SCAN+rVV10 had errors of −19 to +14% (5 values) in ZnO and its alloys."], "members": [{"member": "Be", "r²SCAN+rVV10": 174.0, "r²SCAN": 174.0, "PBEsol": 172.0, "LDA": 189.0}, {"member": "Ca", "r²SCAN+rVV10": 139.0, "r²SCAN": 139.0, "PBEsol": 136.0, "LDA": 149.0}, {"member": "Cd", "note": "Its own record lists a doubt. In PBEsol the wurtzite phase's gap is under 0.6 eV, where a functional's error in the gap can weigh heavily on the responses.", "r²SCAN+rVV10": 148.0, "r²SCAN": 149.0, "PBEsol": 149.0, "LDA": 163.0}], "agreement": {"margin": 1.5, "all methods": {"on_each_member's_sign": {"agree": 3, "disagree": 0}, "on_each_pair's_order": {"agree": 3, "disagree": 0}}, "r²SCAN against r²SCAN+rVV10": {"on_each_member's_sign": {"agree": 3, "disagree": 0}, "on_each_pair's_order": {"agree": 3, "disagree": 0}, "mean_difference": 0.333, "mean_absolute_difference_as_percent_of_the_mean_size": 0.2, "mean_absolute_difference_in_changes_between_members_as_percent_of_their_mean_size": 2.9}, "PBEsol against r²SCAN+rVV10": {"on_each_member's_sign": {"agree": 3, "disagree": 0}, "on_each_pair's_order": {"agree": 3, "disagree": 0}, "mean_difference": -1.33, "mean_absolute_difference_as_percent_of_the_mean_size": 1.3, "mean_absolute_difference_in_changes_between_members_as_percent_of_their_mean_size": 11.4}, "LDA against r²SCAN+rVV10": {"on_each_member's_sign": {"agree": 3, "disagree": 0}, "on_each_pair's_order": {"agree": 3, "disagree": 0}, "mean_difference": 13.3, "mean_absolute_difference_as_percent_of_the_mean_size": 8.7, "mean_absolute_difference_in_changes_between_members_as_percent_of_their_mean_size": 14.3}}}]}